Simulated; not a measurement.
{"formula": "SmTeI", "space_group": "Pmmn", "property": "refractive index and optical absorption", "method": {"name": "r²SCAN+rVV10 by independent particles, moved to HSE06's gap, without excitons, local fields, phonons or spin–orbit coupling", "program": "our DFT code", "known_error": "We have no test with 4f electrons held in the core, and in our tests on 54 other crystals with direct gaps over 1.2 eV, it missed the refractive index measured below the gap by 3% on average."}, "notes": ["The onsets share the error of HSE06's gap. In our tests on six semiconductors with 4f electrons in the core, HSE06's gap was narrower than the measured one, mostly an edge of absorption, by 0.35 eV on average and by up to 0.6.", "The remaining notes are on the crystal's structure and ground state.", "Sm is calculated as trivalent, with its 4f electrons held in the core, so their moment and levels are left out. Its PAW file is pslibrary's, regenerated with an added f projector that was set by agreement with VASP.", "Sm's empty 4f level may really lie below the conduction band, and narrow the gap.", "The gap in r²SCAN+rVV10 is typically 20 to 30% too narrow, by our tests.", "With spin–orbit coupling a gap in r²SCAN+rVV10 is usually too narrow, so it needn't be nearer the real one than the gap without.", "The ground state's values with spin–orbit coupling are our DFT code's without it, plus the changes that VASP finds in r²SCAN, since our DFT code can't add it with our PAW files that hold 4f electrons in the core."], "caution": "Some of these results are doubtful; see the notes after them.", "values": {"refractive_index_at_long_wavelengths": 2.5, "electronic_permittivity": 6.25, "refractive_index_at_589_nm": 2.81, "refractive_index_at_589_nm_by_polarisation": {"along a": 2.77, "along b": 3.04, "along c": 2.58}, "birefringence_at_long_wavelengths": 0.246, "birefringence_at_589_nm": 0.459, "abbe_number": null, "onset_of_direct_absorption_at_1_per_μm_eV": 2.71, "onset_above_band_gap_eV": 0.67, "onset_of_direct_absorption_at_10_per_μm_eV": 2.87, "direct_absorption_at_589_nm_per_μm": 0, "efficiency_of_an_ideal_solar_cell_0.5_μm_thick_by_direct_absorption_percent": 7.4}, "structure": {"origin_choice": 2, "cell": {"a": 4.417, "b": 6.194, "c": 8.697}, "sites": [["Sm", "2a", 0.25, 0.25, 0.1378], ["Te", "2b", 0.25, 0.75, 0.1175], ["I", "2b", 0.25, 0.75, 0.6141]], "relaxed_in": "r²SCAN+rVV10", "starting_structure": "a calculated one from the Alexandria database"}, "ground_state": {"method": "r²SCAN+rVV10", "program": "our DFT code", "energy_above_hull_meV_per_atom": 25, "magnetic_order_without_4f_moments": "none"}, "notes_on_the_results": {"notes": ["Every transition is moved up by 0.38 eV, which makes the least direct gap 2.09 eV, as in HSE06. The band gap in HSE06 is 2.05 eV, and without phonons nothing is absorbed between the two.", "The transition across r²SCAN+rVV10's least direct gap, at Γ, is forbidden or nearly so: its Kane energy 2|p|²/m is under 0.01 eV. The first transition at that point whose mean Kane energy is 1 eV or more lies 0.65 eV higher.", "Direct absorption that is under 1 per μm, but can still matter in a thick piece, begins at the least direct gap of 2.09 eV.", "Some polarisation reaches 1 per μm at 2.70 eV, and at 2.91 eV all of them do, a spread of 0.21 eV. By axis, it is first reached at 2.80 eV along a, 2.70 eV along b and 2.91 eV along c.", "Up to 9 eV, the mean ε₂, smoothed by 0.1 eV, has peaks of 10 at 3.2 eV and 7.4 at 6.3 eV.", "The mean index rises by 0.3918 from 656 to 486 nm, for an Abbe number of 4.6, which doesn't count, since the crystal absorbs at or near those wavelengths.", "Sunlight (AM1.5G) offers 13.5 mA/cm² above the band gap of 2.05 eV, of which a film 500 nm thick on a mirror, with no reflection at its front, absorbs 4.7. With only the radiative loss of a perfect absorber with that gap, a film's efficiency would be 7.4%.", "Local fields would lower the index and the absorption most for light polarised perpendicular to its layers. In our tests on four layered semiconductors, that index less the one within the layers was 0.2 to 0.6 too high, so a large birefringence may be half the real one, and a small one many times too small or of the wrong sign. If p, d or f levels of Te and I form a band edge, spin–orbit coupling mixes them, which can brighten a weak or forbidden transition, though not one that parity forbids, and can shrink the spread between polarisations. The 4f electrons of Sm are held in the core, so every transition from or to them is missing, and the real crystal can absorb light below these onsets.", "Spin–orbit coupling, which is left out, narrows the least direct gap by an estimated 0.27 eV, and may move the onsets by as much.", "The remaining notes are on the crystal's structure and ground state.", "Learned potentials relaxed some other structures of this formula and put them higher, and DFT didn't calculate them, so one may still be lower.", "The ground state's band edges weren't searched for again with spin–orbit coupling, so its gap with that may be too wide."]}, "run_times": {"this_property": ["Our DFT code, HSE06 single point with band energies (6 atoms, 54 k-points, bands at 5 k-points): 55 s on 16 vCPUs (AMD EPYC).", "Our DFT code, r²SCAN+rVV10 single point with independent-particle optics (6 atoms, 80 k-points, 40-point k-mesh for the optics, 95 bands, k·p interpolation between the k-points): 47 s on 4 vCPUs (Intel Xeon).", "Our DFT code, r²SCAN+rVV10 single point with independent-particle optics (6 atoms, 80 k-points, 1 k-point for the optics, 24 empty bands): 18 s on 4 vCPUs (Intel Xeon).", "Together these used 19 vCPU-minutes."]}}